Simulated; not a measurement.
{"formula": "IrPd2In4", "space_group": "I4/mmm", "property": "orbital make-up of the electronic states", "method": {"name": "r²SCAN, with Löwdin's projections of the states", "program": "our DFT code", "known_error": "In our tests on 61 crystals, our DFT code and VASP agreed within 0.05 eV on a centre and 1 point on a share nine times in ten, but another choice of orbitals often changes a share by 10 to 60% of itself, and typically moves a centre by 0.1 eV, or by 0.3 for an early metal's d and 0.7 for a metal's p."}, "notes": ["Our DFT code projects the states on free atoms' orbitals, made orthogonal by Löwdin's method, and our own script averages over energy, so counts and shares are approximate.", "A shell's centre is the mean energy of the middle 80% of its filled states, over all its element's atoms, and its marks are the means around their 10% and 90% points. Its count includes its share of the bonds, so a formally empty shell has one too.", "Energies are from the Fermi level, and states are counted down to −12 eV, or −17 for In 5s and In 5p. A shell may have gaps between its marks, so its centre is a mean and needn't be a level. Weight in a distant band can pull a mark far out, and the centre too.", "Densities of states are of both spins, and are converged to about 5%, except beside narrow peaks and in dips. Those at the Fermi level are averaged over about 0.1 eV, so beside a steep edge they take in its tail.", "The rest of the states lies in shells that aren't named, such as most elements' outer s, or in no orbital, as between the atoms. Most metals' empty p shells aren't projected on, so their neighbours' counts and shares take in part of that weight.", "These states are calculated without spin–orbit coupling, which would split In 5p and Ir 5d."], "structure": {"cell": {"a": 6.387, "c": 6.58}, "sites": [["Ir", "2a", 0, 0, 0], ["Pd", "4c", 0, 0.5, 0], ["In", "8f", 0.25, 0.25, 0.25]], "relaxed_in": "r²SCAN", "starting_structure": "a calculated one from the Alexandria database"}, "values": {"filled_shells": {"Ir 5d": {"electrons_per_atom": 8.2, "centre_eV": -2.74, "lower_mark_eV": -4.9, "upper_mark_eV": -0.8}, "Pd 4d": {"electrons_per_atom": 9.4, "centre_eV": -3.6, "lower_mark_eV": -5.2, "upper_mark_eV": -2.1}, "In 5s": {"electrons_per_atom": 1.0, "centre_eV": -6.73, "lower_mark_eV": -9.2, "upper_mark_eV": -3.0}, "In 5p": {"electrons_per_atom": 2.0, "centre_eV": -3.96, "lower_mark_eV": -7.9, "upper_mark_eV": -0.7}}, "states_at_the_fermi_level_per_eV_per_atom": 0.58, "mean_states_per_eV_per_atom_in_ranges_from_the_fermi_level": {"−1.5 to 0 eV": 0.38, "−0.3 to 0 eV": 0.53, "0 to 0.3 eV": 0.46, "0 to 1.5 eV": 0.34}, "shares_at_the_fermi_level_percent": {"In 5p": 40, "Ir 5d": 31, "Pd 4d": 14, "In 5s": 7, "the rest": 8}, "states_at_the_fermi_level_per_eV_per_atom_of_its_element": {"Ir 5d": 1.23, "Pd 4d": 0.29, "In 5s": 0.075, "In 5p": 0.4}}, "ground_state": {"method": "r²SCAN", "program": "our DFT code", "energy_above_hull_meV_per_atom": 89, "magnetic_order": "none"}, "notes_on_the_results": {"notes": ["Within 1.5 eV of the Fermi level the density of states, per eV and atom and averaged over about 0.1 eV, is highest (0.63) at −0.45 eV. It stays above half of that from −0.62 to +0.83 eV. Within 1.5 eV of the Fermi level it is lowest (0.12) at −1.00 eV."]}, "run_times": {"this_property": ["Our DFT code, r²SCAN single point with density of states (7 atoms, 8×8×8 k-mesh, 15×15×15 k-mesh for the density of states): 17 s on 16 vCPUs (AMD EPYC)."]}}